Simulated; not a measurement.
{"what": "The least recoil energy that knocks HfBr₃ off a surface, as in sputtering and in the ion step of plasma atomic layer etching", "surface": "amorphous HfO₂ with 6.7 OH per nm², then modified (OH replaced by Br: 6 in the cell, or 5.0 per nm²)", "kick": "It's given to the group HfBr₃, led by its Hf, with ligands that it shared with its neighbours, along the outward normal. All its atoms get the same velocity, whereas a real collision usually hits one. Of a recoil of the Hf alone, only 43% would be the motion of the group as a whole, so its threshold could be quite different.", "series": "Other records change the material, its ending, the modifier, its coverage, the kicked atoms or the angle.", "method": "Born–Oppenheimer molecular dynamics in plane-wave PAW DFT, with r²SCAN in VASP, a cutoff of 400 eV and no dipole correction. It has Γ alone, Gaussian smearing of 0.08 eV, whose free energy it follows, and the PAW files Br, H, Hf_pv and O.", "search": "The kicked atoms are given one common velocity, and the rest start still, at 0 K. Velocity Verlet moves them on VASP's forces, with no thermostat and a time step that keeps each move under about 0.1 Å. As bonds stretch, the electrons are solved again from spin-polarised starts, and a lower state is taken. A trial near the threshold then goes back to about where that state became the lower. The energy that it still gains is added to the outward motion of the kicked atoms and their ligands. A trial ends once the leading atom has turned back, or has come clear, with whatever it carries, by 2.5 Å more than the covalent radii's sum and at least 4 Å, or by 0.8 Å less once it's over the whole slab and pulled by under 0.2 eV/Å. One that does neither in 1.6 ps or 700 steps, or that nears the slab's next image, counts as not leaving. One that is clear counts as leaving if it has energy to spare. That is its kinetic energy along the normal, less the binding that remains and the numerical drift of the total energy, of which a hot molecule, or one with atoms that weren't kicked, is charged only its rise's share. The binding comes from the slab and the fragment calculated apart, each neutral and as it stands. Kicks are tried until one that takes it off and one that doesn't lie within 6%. That assumes that a stronger kick never does less, which can fail where the atom runs into others or can take them with it.", "limits": "This is one site and one direction, and counts only the first flight. What leaves is taken to be neutral, and the electrons stay in their lowest state that was found. Their total spin is free to change, which a real flight may be too quick for, and would then cost more. There are no vibrations, which would spread the threshold, and no spin–orbit coupling, which would lower it for a heavy open-shell atom. It isn't the ion energy at which sputtering begins, since an ion passes on only part of its energy, and that has to be turned outwards.", "check_against_measurements": "Three thresholds in r²SCAN were checked against electron-beam damage. A threshold's largest part is the energy to free an atom, which was checked by 24 elements' cohesive energies, without zero-point or spin–orbit terms. In r²SCAN those are a mean of 0.36 eV (6%) off, and the differences between elements 0.51 eV (25%), of which 94% have the right sign. The three thresholds meet the marks that were set beforehand, and those differences miss theirs, of 20%. Neither check has a surface of this sort, so it's unchecked.", "slab": "Hf₂₈Br₆H₈O₅₇, over 119 Å². The slab was cut from a glass that the learned potential PET-MAD-S 1.6 quenched from the melt, and that r²SCAN+rVV10 relaxed to zero stress. Its lower part is held, and carries three split water molecules. That potential placed the water, and annealed the slab, and r²SCAN+rVV10 then chose among several forms. Of the surface before its modification: This is one patch of 1.2 nm² of one glass, whose sites differ from each other and from other patches'. The modified layer is the lowest, in r²SCAN+rVV10 in our DFT code, of those that learned potentials proposed after 6,835 trial structures. A plasma leaves a layer that is less ordered, and often thicker. Its lattice is r²SCAN+rVV10's, from our DFT code. Its free atoms were relaxed in r²SCAN in VASP, to a largest force of 0.03 eV/Å.", "threshold_in_r²SCAN": {"no_threshold": "The search was stopped unfinished, for want of computing time. A kick of 10.14 eV took the Hf off, as HfBr₃(OH). The threshold may be much lower."}, "the_kicked_atoms": {"about": "In r²SCAN, before the kick. Bonds are judged by distance, up to 1.25 times the covalent radii's sum, but none is counted between a compound's cations, and only one for an H on a non-metal. Bader's charges scatter by about 0.1 e between like atoms.", "kicked_mass_Da": 418.2, "depth_of_the_Hf_under_the_highest_atom_Å": 2.44, "bonds_to_the_rest_Å": {"Hf–O": [1.92, 2.06, 2.15], "Br–Hf": [2.71, 2.78, 2.95]}, "bonds_within_the_group_Å": {"Hf–Br": [2.51, 2.75, 2.9]}, "Bader_charges_e": {"the_kicked_Hf": 2.47, "the_whole_group": 0.63, "mean_of_the_atoms_that_hold_it": {"Hf": 2.54, "O": -1.3}}, "the_slab's_gap_on_these_k_points_eV": 4.01}, "frozen_removal_energy": {"about": "The energy to take the kicked atoms far away with every atom frozen, theirs and the slab's, as single points on the r²SCAN structure. The slab and the free atoms are each neutral, and each the lowest that a few starting spins led to. The other methods start from r²SCAN's electronic states, and only rVV10 has long-range dispersion. Nothing relaxes, so it's more than a desorption energy.", "eV": {"r²SCAN": 14.24, "r²SCAN+rVV10": 14.84, "PBEsol": 14.11, "RPBE": 11.77, "HSE06": 13.97}, "the_methods": "agree that it costs energy", "spread_eV": 3.08, "spread_%_of_r²SCAN's": 21.6, "moments_in_r²SCAN_μB": {"free HfBr₃": 1, "the slab that is left": 1.0}}, "trials_in_r²SCAN": [{"kick_eV": 9.11, "outcome": "HfBr₃(OH) hadn't come clear when the time ran out, though any bonds to the slab were stretched far or broken", "after_fs": 956, "steps_calculated": 701, "highest_rise_of_the_group's_centre_Å": 3.57, "drift_of_the_total_energy_%_of_the_kick": 18.9}, {"kick_eV": 10.14, "outcome": "HfBr₃(OH) leaves", "after_fs": 390, "steps_calculated": 292, "highest_rise_of_the_group's_centre_Å": 3.48, "binding_that_remains_eV": 0.07, "spare_eV": 0.19, "drift_of_the_total_energy_%_of_the_kick": 7.6}, {"kick_eV": 10.7, "outcome": "HfBr₃(OH) leaves", "after_fs": 373, "steps_calculated": 249, "highest_rise_of_the_group's_centre_Å": 3.71, "binding_that_remains_eV": 0.03, "spare_eV": 0.52, "drift_of_the_total_energy_%_of_the_kick": 4.2}, {"kick_eV": 11.29, "outcome": "HfBr₃(OH) leaves", "after_fs": 340, "steps_calculated": 227, "highest_rise_of_the_group's_centre_Å": 3.81, "kinetic_energy_along_the_normal_eV": 0.99, "binding_that_remains_eV": 0.15, "spare_eV": 0.76, "drift_of_the_total_energy_%_of_the_kick": 3.8}, {"kick_eV": 12.5, "outcome": "HfBr₃(OH) leaves", "after_fs": 304, "steps_calculated": 203, "highest_rise_of_the_group's_centre_Å": 4.05, "kinetic_energy_along_the_normal_eV": 1.88, "binding_that_remains_eV": 0.15, "spare_eV": 1.63, "drift_of_the_total_energy_%_of_the_kick": 3.4}, {"kick_eV": 20.24, "outcome": "HfBr₃(OH) leaves", "after_fs": 207, "steps_calculated": 138, "highest_rise_of_the_group's_centre_Å": 4.62, "kinetic_energy_along_the_normal_eV": 8.45, "binding_that_remains_eV": 0.1, "spare_eV": 8.24, "drift_of_the_total_energy_%_of_the_kick": 1.5}], "the_slowest_flight_that_left": {"about": "In r²SCAN, after the kick of 10.14 eV. The rise, the kinetic energy and the pull are along the normal, for the centre of mass of the kicked atoms with any ligands that hung on them, less any that have broken away. Their moment is that within the PAW spheres, which hold only part of it.", "columns": ["fs", "rise_Å", "kinetic_energy_eV", "the_cell's_potential_energy_eV", "pull_back_eV_per_Å", "moment_μB"], "rows": [[25.3, 0.53, 8.15, 1.59, 5.46, 0.0], [52.3, 1.0, 5.63, 3.49, 4.74, 0.0], [86.8, 1.5, 3.64, 5.2, 3.2, 0.0], [130.3, 2.0, 2.25, 6.57, 2.46, 0.0], [188.8, 2.5, 1.03, 7.13, 2.35, 0.0], [277.1, 3.01, 0.56, 6.47, 1.4, 0.0]], "hardest_pull_eV_per_Å": 5.5, "at_a_rise_of_Å": 0.61, "as_HfBr₃(OH)_comes_clear": {"angle_from_the_normal_deg": 42, "kinetic_energy_of_its_sideways_motion_eV": 0.3, "kinetic_energy_of_its_rotation_and_vibration_eV": 0.6, "kinetic_energy_of_the_slab_eV": 1.52, "largest_move_of_an_atom_of_the_slab_Å": 3.3}}, "tests_of_the_method": {"The frozen removal energy in r²SCAN on a shifted 2×2 mesh": {"eV": 14.29, "difference_eV": 0.04, "difference_%": 0.3}}, "structure": {"about": "In Å, with atoms counted from 0.", "cell": [[11.045, 0.0, 0.0], [-0.301, 10.819, 0.0], [0.0, 0.0, 27.8]], "symbols": ["O", "O", "O", "Hf", "Hf", "O", "O", "O", "Hf", "O", "Hf", "Hf", "O", "O", "O", "O", "O", "Hf", "O", "Hf", "Hf", "O", "O", "O", "O", "O", "O", "Hf", "O", "O", "Hf", "O", "Hf", "Hf", "O", "Hf", "O", "O", "O", "Hf", "O", "H", "H", "O", "H", "H", "O", "H", "H", "O", "Hf", "O", "O", "O", "O", "O", "Hf", "Hf", "O", "O", "Hf", "O", "O", "Hf", "O", "O", "O", "O", "Hf", "O", "Hf", "O", "Hf", "O", "O", "O", "O", "Hf", "O", "Hf", "O", "Hf", "Hf", "O", "O", "O", "Hf", "O", "O", "O", "Hf", "H", "H", "Br", "Br", "Br", "Br", "Br", "Br"], "positions": [[4.261, 1.958, 4.916], [9.528, 8.735, 4.066], [10.165, 4.413, 4.75], [1.026, 4.792, 4.981], [-0.088, 9.996, 4.558], [4.146, 7.474, 2.655], [6.901, 8.256, 4.61], [1.971, 3.436, 3.627], [3.057, 7.979, 4.209], [5.046, 4.194, 6.951], [2.333, 1.742, 4.914], [5.618, 2.347, 6.356], [9.872, 0.572, 5.287], [7.57, 2.533, 5.751], [1.544, 9.102, 3.87], [0.983, 5.385, 6.872], [2.018, 6.307, 4.3], [8.725, 8.243, 5.782], [9.403, 6.454, 6.39], [8.717, 4.309, 6.109], [5.617, 9.168, 6.042], [10.53, 9.066, 6.431], [4.279, 2.08, 8.061], [5.564, 0.263, 6.567], [1.72, 0.124, 5.932], [3.958, 7.954, 6.117], [6.887, 7.56, 6.973], [8.797, 1.012, 6.78], [7.66, 9.826, 6.836], [9.74, 2.813, 7.216], [-0.152, 6.857, 7.828], [7.726, 4.499, 7.956], [0.732, 10.249, 7.7], [0.517, 3.438, 7.92], [1.548, 3.061, 6.13], [6.206, 5.764, 7.69], [1.466, 8.172, 7.661], [6.846, 1.814, 8.203], [5.192, 9.052, 8.168], [3.387, 7.977, 8.179], [6.962, 5.309, 5.578], [6.879, 6.044, 4.958], [6.892, 8.544, 3.691], [1.034, 0.885, 3.479], [0.503, 1.544, 3.021], [2.618, 3.776, 3.006], [4.565, 9.685, 4.312], [4.377, 10.627, 4.22], [3.936, 6.808, 2.0], [4.175, 6.142, 8.397], [4.044, 3.925, 8.782], [9.383, 8.097, 8.794], [9.974, 0.171, 8.228], [10.333, 5.079, 8.684], [5.781, 4.345, 9.603], [2.819, 10.199, 8.578], [5.158, 0.302, 8.661], [7.37, 8.706, 8.748], [1.007, 1.47, 8.319], [3.781, 2.95, 10.758], [7.431, 3.191, 9.571], [-0.011, 3.12, 10.035], [0.42, 6.944, 9.939], [4.783, 5.355, 13.331], [6.733, 6.888, 9.429], [0.443, 9.909, 9.695], [4.395, 0.316, 10.588], [6.653, 10.426, 9.568], [10.752, 1.057, 9.941], [8.293, 4.765, 10.718], [10.336, 5.087, 10.696], [8.83, 1.748, 10.18], [2.242, 10.142, 10.702], [2.099, 4.035, 9.178], [6.523, 1.899, 11.025], [7.935, 8.678, 10.886], [3.028, 8.172, 10.236], [10.166, 8.588, 10.73], [6.274, 6.332, 12.628], [7.576, 6.623, 11.223], [5.677, 3.545, 12.914], [7.934, 0.232, 11.153], [4.8, 1.764, 11.972], [1.555, 1.169, 11.037], [9.589, 10.52, 11.283], [1.159, 5.101, 11.566], [1.799, 3.203, 11.099], [9.566, 6.806, 11.638], [3.784, 5.826, 11.492], [0.955, 8.696, 11.817], [1.928, 6.98, 11.418], [4.403, 6.045, 10.774], [6.643, 3.558, 12.831], [-0.786, 3.251, 12.882], [5.378, 5.415, 15.766], [6.885, 0.166, 13.525], [3.403, -0.229, 13.293], [2.87, 3.207, 13.666], [2.653, 6.941, 14.027]], "held_atoms": [0, 1, 2, 3, 4, 5, 6, 7, 8, 9, 10, 11, 12, 13, 14, 15, 16, 17, 18, 19, 20, 21, 22, 23, 24, 25, 26, 27, 28, 29, 30, 31, 32, 33, 34, 35, 36, 37, 38, 39, 40, 41, 42, 43, 44, 45, 46, 47, 48], "kicked_atoms": [63, 94, 98, 97], "direction_of_the_kick": [0, 0, 1], "moves_of_over_0.2_Å_by_the_end_of_the_trial_at_10.14_eV": {"O 52": [-0.27, 0.05, 0.2], "O 59": [-0.04, -0.06, 0.26], "O 61": [0.02, 0.07, 0.2], "Hf 63": [-0.05, -0.75, 3.97], "O 66": [-0.04, -0.38, 0.08], "O 71": [0.01, 0.09, 0.21], "Hf 72": [-0.23, -0.04, -0.1], "O 80": [-1.39, 0.51, 2.64], "Hf 82": [-0.07, -0.41, -0.11], "Hf 86": [-0.03, 0.02, 0.21], "O 88": [-1.03, 1.4, 1.64], "H 91": [-0.89, 1.2, 2.94], "H 92": [-2.13, 0.79, 1.96], "Br 93": [1.05, -0.16, 0.57], "Br 94": [1.89, -1.43, 1.08], "Br 96": [-0.23, 0.96, 0.45], "Br 97": [0.46, -0.16, 4.6], "Br 98": [1.67, 0.13, 3.64]}}, "run_times": ["r²SCAN relaxation in VASP (99 atoms): 842 s on 16 vCPUs (AMD EPYC).", "single point in VASP (r²SCAN), 9 runs (93 to 99 atoms): 312 to 1,090 s each on 16 vCPUs (AMD EPYC, Intel Xeon).", "single points of a free atom or molecule in VASP, in several spin states (r²SCAN), 6 runs (4 to 6 atoms): 286 to 640 s each on 16 vCPUs (AMD EPYC, Intel Xeon).", "a leg of a r²SCAN trajectory in VASP, 32 runs (99 atoms): 1,649 to 5,066 s each on 16 vCPUs (AMD EPYC, Intel Xeon).", "single points in VASP (r²SCAN, r²SCAN+rVV10, PBEsol, RPBE), 2 runs (95 to 99 atoms): 376 to 659 s each on 16 vCPUs (AMD EPYC, Intel Xeon).", "single points of a free atom or molecule in VASP, in several spin states (r²SCAN, r²SCAN+rVV10, PBEsol, RPBE) (4 atoms): 453 s on 16 vCPUs (AMD EPYC).", "r²SCAN single point in VASP, with Bader's charges by critic2 (99 atoms): 239 s on 16 vCPUs (AMD EPYC).", "single points in VASP (r²SCAN, HSE06), 2 runs (95 to 99 atoms): 973 to 1,988 s each on 16 vCPUs (AMD EPYC).", "single points of a free atom or molecule in VASP, in several spin states (r²SCAN, HSE06) (4 atoms): 359 s on 16 vCPUs (Intel Xeon)."]}